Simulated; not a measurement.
{"formula": "RaNb2O6", "space_group": "P2_1/c", "property": "lattice thermal conductivity", "of": {"temperature_K": 600}, "method": {"name": "the phonons' Boltzmann equation by relaxation times, with three-phonon and isotope scattering, and wave-like tunnelling between branches, on forces from r²SCAN", "program": "The DFT code and phono3py 4.13, with our own scripts for the force constants", "known_error": "In our tests near 300 K, some in PBEsol, crystals that were too anharmonic for this method or had imaginary modes came out at 0.3 to 4 times the measured value."}, "notes": ["The crystal is taken as perfectly ordered, and any mixing of its elements on one kind of site, as in a solid solution, would usually lower the conductivity, and greatly if their masses differ widely.", "Ra is taken as one isotope, and the defects that radioactive decay leaves in a real crystal, which lower its conductivity, are left out.", "The vibrations are calculated without spin–orbit coupling, which can shift them with such heavy atoms.", "The remaining notes are on the crystal's structure and ground state.", "Nearly all the compounds of Ra from which the hull is built are copies of like elements' compounds, so a missing competing phase is likelier than usual.", "In a wide-gap oxide of Ti, V, Nb, Ta, Mo or W, the gap in r²SCAN is typically 0 to 15% below the measured edge of absorption, by our tests."], "caution": "Some of these results are doubtful; see the notes after them.", "values": {"conductivity_W_per_m_K": null}, "structure": {"cell": {"a": 4.015, "b": 6.145, "c": 10.484, "beta": 90.43}, "sites": [["Ra", "2a", 0, 0, 0], ["Nb", "4e", 0.4587, 0.043, 0.3495], ["O", "4e", 0.0003, 0.5741, 0.154], ["O", "4e", 0.4987, 0.6288, 0.6998], ["O", "4e", 0.503, 0.1942, 0.534]], "relaxed_in": "r²SCAN", "starting_structure": "a guess, made by putting other elements into another crystal's structure, with its cell estimated from like compounds, by learned potentials and a fit to DFT's volumes"}, "ground_state": {"method": "r²SCAN", "program": "dft", "energy_above_hull_meV_per_atom": 0, "magnetic_order": "none"}, "notes_on_the_results": {"notes": ["The conductivity isn't settled, since the fitted force constants give an imaginary phonon, of 12i cm⁻¹, so the crystal may be unstable at 0 K in this method, though the error from the fit or the k-points can be as large in a soft mode.", "With the imaginary modes simply left out, phono3py gives 1.8 W/(m K) at 600 K, as a mean over directions, with principal values from 1.3 to 2.6. That is by relaxation times and tunnelling, and without four-phonon scattering. It may be far off, and counts as no value. In our test in DFT, five real crystals with modes of up to 110i cm⁻¹ came out at 0.3 to 1.9 times their measured conductivities.", "A separate calculation of its harmonic spectrum, by frozen waves, found no imaginary mode at its own wavevectors."]}, "run_times": {"this_property": ["Drawing of randomly displaced supercells: 2 s on 4 vCPUs (AMD EPYC).", "r²SCAN single point, 58 runs: from 13 s (54 atoms, 2×2×2 k-mesh) to 1.9 min (90 atoms, 4 k-points) on 16 vCPUs, summing to 38 min.", "r²SCAN single point, 24 runs: from 63 s (72 atoms, 2 k-points) to 4.3 min (90 atoms, 2 k-points) on 4 vCPUs (Intel Xeon), summing to 58 min.", "r²SCAN DFPT permittivity and Born charges with their ground state (18 atoms, 36 k-points, 192-point k-mesh for the field's response in a reduced basis): 3.8 min on 16 vCPUs (Intel Xeon).", "phono3py and FourPhonon, phonon Boltzmann transport with three-phonon scattering and randomly sampled four-phonon processes, after a fit of force constants to given forces, unfinished (18 atoms, 385 three-phonon q-points): 1.7 min on 16 vCPUs (Intel Xeon).", "phono3py, phonon Boltzmann transport by relaxation times with three-phonon scattering, after a fit of force constants to given forces (18 atoms, 385 q-points): 4.2 min on 16 vCPUs (AMD EPYC).", "Together these used 17 vCPU-hours."]}}